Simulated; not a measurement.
{"material": "amorphous SiO₂/largely crystalline HfO₂ with an oxide layer of 50% In and 50% Na", "family": "dipole layers between amorphous silica and largely crystalline hafnia", "design": {"dopant": "Na", "codopant": "In", "share": 50}, "added_cations_1e14_per_cm2": {"In": 3.63, "Na": 3.63}, "method": "Learned potentials made this structure. NEP89 quenched the two films, and PET-MAD relaxed them, and then, with every mass set to 25 u, melted the middle of the stack at 5000 K, held it at 3200 K for 4.5 ps, cooled it to 1400 K in 9 ps and then to 100 K, and relaxed it. r²SCAN at 500 eV (PAW, Γ point, dipole correction) then relaxed it for up to 12 steps, towards 0.12 eV/Å. Atoms tagged 0 stayed where the potentials put them, and those tagged 2 moved as one body. The undoped stacks' and crystalline oxides' values were calculated beforehand in the DFT code, with the same PAW files. A threshold shift is the vacuum step of a blank, which is the same stack with a layer of HfO₂, less this stack's.", "check_against_measurements": "This method missed its check: for six elements, differences between mean shifts were 0.32 V off, where 0.25 was allowed and predicting no change gives 0.44. That supports a large change's direction, and not its size. The other quantities are unchecked. No measured shift was compared for In. No measured shift was compared for Na.", "limits": "There is no silicon channel, gate metal or fixed charge, and the layer was put at the interface by hand. The potentials have no explicit long-range electrostatics. PET-MAD's energies favour large dipoles more than r²SCAN's do, so it probably exaggerates differences between layers. The slab's free faces can set its gap. The melt's height is fixed by an assumed volume for each oxide, which the added thickness mostly repeats.", "note": "This is one small glass. Its step scatters from glass to glass by 0.6 to 1.2 V, depending on the layer, so only the mean of many is a prediction. A state's shares are as the DFT code divides it among the atoms, and another division would give other shares.", "zero_of_the_shifts": "The blank only adds HfO₂ to HfO₂, which should shift nothing, yet its vacuum step lies 0.26 ± 0.05 V from that of the stack with no layer, for an unknown cause. So the zero of these shifts is unsure by about that much, and those from the blank were mostly more negative than the measured ones.", "threshold_shift_of_all_cells_V": {"mean": -0.918, "standard_error": 0.085, "cells": 128, "mean_from_the_stack_with_no_layer": -0.653}, "r2SCAN": {"vacuum_step_hafnia_less_silica_eV": -1.194, "slab_gap_eV": 3.247, "highest_filled_state_shares": {"Si": 0.0, "O": 0.94, "Hf": 0.04, "Na": 0.0, "In": 0.01}, "lowest_empty_state_shares": {"Si": 0.05, "O": 0.58, "Hf": 0.04, "Na": 0.04, "In": 0.29}, "threshold_shift_V": -0.332, "largest_force_left_eV_per_angstrom": 0.578, "dopants": {"In": {"effective_coordination_number": 4.68, "oxygen_bond_angstrom": 2.115, "share_of_its_oxygens_on_Si": 0.56, "share_of_its_oxygens_on_Hf": 0.5}, "Na": {"effective_coordination_number": 4.29, "oxygen_bond_angstrom": 2.454, "share_of_its_oxygens_on_Si": 0.67, "share_of_its_oxygens_on_Hf": 0.39}}, "Si_O_Si_bridges": 41, "oxygens_on_one_Si": 14, "O_O_bonds": 0}, "structure_from_the_learned_potentials": {"cell_angstrom": [10.5, 10.5, 29.0], "elements": "Si Si O O Si O Si O Si Si O O O O O O Si O O Si O O Si O O O O O Si O O O O Si O O Si Si O O Si O Si Si O O Si Si O O O O O O Si O O O O O O O Si O O Si O Si Si O O Si O O O Hf Hf O Hf Hf O Hf Hf O O O O O O Hf O O O O O O O O O Hf Hf O O O Hf Hf O O O Hf O O O O Hf O Hf O O Hf Hf O Hf Hf Hf Hf O O O O O Hf O Hf O O O O O Hf O O O Hf O Na In O Na O Na In O O O O In O Na In", "tags": "1010111100011110001000011011000000011001111000111010100111000110000100011122122211121221221112212221211211121222212111221211212111222211212111221111111111111111", "positions_angstrom": [[10.042, 3.584, 12.3], [3.743, 7.962, 6.472], [1.59, 7.134, 12.465], [6.683, 7.696, 8.367], [10.48, 6.82, 12.271], [1.402, 8.037, 9.673], [5.629, 0.518, 15.934], [2.743, 5.667, 9.568], [7.82, 4.75, 7.525], [2.595, 2.684, 7.802], [5.491, 1.182, 6.638], [3.388, 2.86, 12.693], [3.768, 5.579, 12.895], [6.958, 1.054, 15.146], [5.88, 9.586, 10.627], [7.615, 5.301, 9.044], [2.109, 6.927, 8.782], [10.08, 1.79, 8.638], [6.193, 6.876, 10.768], [6.416, 6.373, 9.252], [4.412, 10.348, 8.6], [3.906, 3.559, 8.121], [4.159, 0.345, 7.064], [5.718, 9.477, 16.462], [6.565, 8.419, 12.923], [9.396, 4.462, 7.362], [5.851, 3.828, 13.205], [4.418, 1.196, 10.925], [6.806, 7.455, 6.755], [1.114, 6.364, 7.65], [6.284, 1.548, 9.135], [2.072, 2.208, 9.238], [2.573, 7.153, 5.62], [4.028, 4.717, 9.242], [5.128, 5.672, 8.589], [10.257, 2.682, 10.952], [10.423, 8.7, 9.79], [6.64, 1.864, 7.569], [7.368, 5.939, 6.5], [10.33, 5.199, 12.002], [0.304, 2.14, 14.857], [8.508, 3.409, 12.787], [4.269, 4.087, 13.359], [9.496, 8.738, 6.827], [3.752, 9.564, 6.172], [1.523, 3.654, 7.128], [3.249, 2.333, 11.13], [0.598, 1.525, 10.04], [4.112, 3.741, 10.552], [0.493, 5.216, 5.432], [9.725, 7.26, 13.654], [6.892, 3.44, 7.292], [0.517, 3.053, 13.53], [9.544, 8.254, 8.388], [1.056, 6.641, 6.058], [9.86, 7.798, 11.07], [0.156, 10.306, 10.094], [1.857, 1.419, 11.327], [3.296, 7.754, 8.036], [2.926, 1.389, 6.911], [8.011, 1.134, 7.172], [9.355, 2.537, 15.553], [3.163, 7.088, 12.927], [10.473, 7.84, 5.875], [5.292, 7.533, 6.14], [9.605, 1.288, 7.144], [10.063, 10.273, 6.762], [5.289, 0.385, 9.84], [0.107, 3.94, 6.424], [7.954, 8.522, 6.285], [10.096, 2.412, 6.036], [5.709, 8.248, 11.588], [0.337, 2.25, 19.931], [8.454, 9.259, 19.522], [1.781, 4.101, 21.751], [8.501, 0.6, 23.133], [6.924, 2.74, 18.279], [4.5, 7.606, 21.557], [3.254, 0.602, 23.142], [5.915, 2.352, 22.032], [5.796, 4.447, 18.848], [1.722, 9.507, 18.278], [1.531, 2.268, 18.278], [9.752, 4.104, 21.547], [8.475, 9.018, 16.066], [9.751, 0.603, 21.55], [4.55, 2.356, 23.509], [5.646, 9.584, 19.604], [4.5, 0.606, 21.555], [0.668, 5.852, 22.032], [8.172, 4.48, 18.268], [4.298, 0.831, 15.055], [8.382, 2.383, 19.657], [9.749, 7.604, 21.548], [1.78, 7.604, 21.752], [6.645, 6.841, 15.602], [9.798, 2.355, 23.507], [7.358, 9.353, 23.556], [7.358, 5.848, 23.562], [7.19, 8.9, 17.99], [5.915, 9.352, 22.034], [2.967, 2.268, 19.829], [5.316, 1.511, 17.283], [2.108, 2.353, 23.568], [9.817, 7.643, 19.257], [9.36, 0.604, 19.451], [1.589, 2.343, 15.89], [2.109, 9.353, 23.567], [8.308, 7.157, 18.033], [3.253, 7.603, 23.144], [7.03, 0.602, 21.741], [4.5, 4.11, 21.557], [1.78, 0.603, 21.754], [0.434, 9.4, 19.903], [0.668, 2.352, 22.036], [5.626, 2.191, 19.853], [6.603, 5.688, 17.308], [3.377, 5.94, 19.622], [9.8, 9.349, 23.507], [8.504, 7.599, 23.134], [9.71, 4.069, 19.401], [7.357, 2.35, 23.556], [4.286, 0.667, 19.388], [4.178, 7.773, 19.342], [0.667, 9.352, 22.036], [3.594, 2.474, 16.06], [7.03, 4.102, 21.742], [5.95, 7.356, 18.544], [0.554, 7.969, 17.707], [3.236, 8.232, 17.583], [7.027, 7.6, 21.749], [3.253, 4.102, 23.143], [9.799, 5.85, 23.504], [8.503, 4.1, 23.132], [0.086, 5.88, 19.9], [0.214, 0.589, 17.88], [4.55, 5.853, 23.519], [0.544, 3.95, 17.974], [2.107, 5.853, 23.563], [4.0, 4.067, 19.501], [2.876, 0.677, 17.758], [4.619, 5.861, 16.933], [4.552, 9.355, 23.513], [5.913, 5.85, 22.04], [0.187, 0.511, 14.682], [2.137, 5.776, 17.498], [4.562, 7.608, 15.905], [6.706, 3.752, 16.382], [0.496, 8.387, 15.232], [3.062, 9.481, 19.805], [6.876, 3.469, 11.164], [7.382, 3.153, 14.514], [7.853, 0.657, 17.879], [3.879, 3.966, 14.925], [4.111, 8.012, 11.937], [3.184, 3.532, 17.703], [7.889, 7.887, 14.365], [3.17, 7.774, 14.412], [2.548, 0.377, 13.269], [8.93, 0.499, 15.994]]}, "structure_after_r2SCAN": {"cell_angstrom": [10.5, 10.5, 29.0], "elements": "Si Si O O Si O Si O Si Si O O O O O O Si O O Si O O Si O O O O O Si O O O O Si O O Si Si O O Si O Si Si O O Si Si O O O O O O Si O O O O O O O Si O O Si O Si Si O O Si O O O Hf Hf O Hf Hf O Hf Hf O O O O O O Hf O O O O O O O O O Hf Hf O O O Hf Hf O O O Hf O O O O Hf O Hf O O Hf Hf O Hf Hf Hf Hf O O O O O Hf O Hf O O O O O Hf O O O Hf O Na In O Na O Na In O O O O In O Na In", "tags": "1010111100011110001000011011000000011001111000111010100111000110000100011122122211121221221112212221211211121222212111221211212111222211212111221111111111111111", "positions_angstrom": [[9.606, 3.465, 12.187], [3.743, 7.962, 6.472], [1.322, 6.889, 12.218], [6.683, 7.696, 8.367], [10.208, 6.578, 12.101], [1.338, 8.043, 9.664], [5.207, 0.304, 15.537], [2.732, 5.668, 9.566], [7.82, 4.75, 7.525], [2.595, 2.684, 7.802], [5.491, 1.182, 6.638], [2.729, 2.951, 12.204], [3.652, 5.569, 12.529], [6.561, 0.835, 14.79], [5.8, 9.64, 10.669], [7.615, 5.301, 9.044], [2.109, 6.927, 8.782], [10.08, 1.79, 8.638], [6.128, 6.907, 10.747], [6.416, 6.373, 9.252], [4.412, 10.348, 8.6], [3.906, 3.559, 8.121], [4.159, 0.345, 7.064], [5.27, 9.265, 16.071], [6.178, 8.359, 12.95], [9.396, 4.462, 7.362], [5.324, 3.432, 13.015], [4.172, 1.155, 10.831], [6.806, 7.455, 6.755], [1.114, 6.364, 7.65], [6.284, 1.548, 9.135], [2.072, 2.208, 9.238], [2.573, 7.153, 5.62], [4.028, 4.717, 9.242], [5.128, 5.672, 8.589], [9.8, 2.363, 10.997], [10.292, 8.56, 9.8], [6.64, 1.864, 7.569], [7.368, 5.939, 6.5], [10.012, 5.0, 11.738], [-0.145, 1.94, 14.59], [8.053, 3.435, 12.624], [3.807, 3.977, 12.936], [9.496, 8.738, 6.827], [3.752, 9.564, 6.172], [1.523, 3.654, 7.128], [2.854, 2.19, 10.756], [0.152, 1.24, 10.163], [4.2, 3.722, 10.492], [0.493, 5.216, 5.432], [9.455, 6.994, 13.485], [6.892, 3.44, 7.292], [0.082, 3.008, 13.4], [9.544, 8.254, 8.388], [1.056, 6.641, 6.058], [9.642, 7.583, 10.932], [-0.323, 10.148, 10.151], [1.553, 1.071, 11.091], [3.296, 7.754, 8.036], [2.926, 1.389, 6.911], [8.011, 1.134, 7.172], [8.916, 2.341, 15.319], [2.914, 7.0, 12.582], [10.473, 7.84, 5.875], [5.292, 7.533, 6.14], [9.605, 1.288, 7.144], [10.063, 10.273, 6.762], [5.229, 0.417, 9.844], [0.107, 3.94, 6.424], [7.954, 8.522, 6.285], [10.096, 2.412, 6.036], [5.509, 8.237, 11.511], [-0.093, 2.018, 19.451], [8.064, 9.043, 19.102], [1.339, 3.867, 21.272], [8.059, 0.366, 22.654], [6.465, 2.494, 17.89], [4.058, 7.372, 21.079], [2.812, 0.368, 22.664], [5.473, 2.118, 21.554], [5.426, 4.286, 18.588], [1.289, 9.275, 17.827], [1.133, 2.026, 17.811], [9.31, 3.87, 21.068], [7.993, 8.805, 15.84], [9.309, 0.369, 21.072], [4.108, 2.122, 23.03], [5.269, 9.445, 19.123], [4.058, 0.372, 21.076], [0.226, 5.618, 21.554], [7.778, 4.203, 17.74], [3.935, 0.684, 14.588], [7.951, 2.191, 19.243], [9.307, 7.37, 21.069], [1.338, 7.37, 21.274], [6.214, 6.511, 15.276], [9.356, 2.121, 23.028], [6.916, 9.119, 23.078], [6.916, 5.614, 23.083], [6.725, 8.724, 17.676], [5.473, 9.118, 21.556], [2.535, 2.051, 19.364], [4.87, 1.263, 16.878], [1.666, 2.119, 23.09], [9.4, 7.419, 18.791], [8.928, 0.408, 19.008], [1.203, 2.061, 15.54], [1.667, 9.119, 23.089], [7.855, 6.886, 17.65], [2.811, 7.369, 22.666], [6.588, 0.368, 21.262], [4.058, 3.876, 21.078], [1.338, 0.369, 21.276], [0.02, 9.171, 19.442], [0.225, 2.118, 21.558], [5.158, 1.978, 19.402], [6.242, 5.51, 17.085], [2.797, 5.656, 19.224], [9.357, 9.115, 23.028], [8.062, 7.365, 22.655], [9.306, 3.836, 18.918], [6.915, 2.116, 23.077], [3.844, 0.402, 18.928], [3.676, 7.383, 18.768], [0.224, 9.118, 21.557], [3.2, 2.355, 15.556], [6.588, 3.868, 21.264], [5.605, 7.138, 18.344], [0.099, 7.752, 17.228], [2.747, 8.024, 17.058], [6.585, 7.366, 21.27], [2.811, 3.868, 22.665], [9.357, 5.616, 23.025], [8.061, 3.866, 22.653], [-0.364, 5.646, 19.421], [-0.238, 0.368, 17.421], [4.108, 5.619, 23.04], [0.162, 3.724, 17.515], [1.665, 5.619, 23.085], [3.566, 3.841, 19.044], [2.445, 0.417, 17.334], [4.147, 5.846, 16.853], [4.11, 9.121, 23.035], [5.471, 5.616, 21.562], [-0.343, 0.349, 14.296], [1.668, 5.461, 16.968], [4.212, 7.399, 15.519], [6.037, 3.55, 16.065], [0.496, 8.14, 14.784], [2.667, 9.158, 19.317], [6.406, 3.279, 11.03], [6.934, 2.957, 14.301], [7.389, 0.464, 17.509], [3.22, 3.928, 14.47], [3.853, 8.025, 11.643], [2.813, 3.308, 17.233], [7.598, 7.596, 14.214], [2.856, 7.727, 14.035], [2.998, -0.168, 12.598], [8.507, 0.257, 15.642]]}, "run_times": ["melt and quench of 2 cells with the learned potential PET-MAD, 64 runs (160 atoms): 1,886 to 6,805 s each on 4 vCPUs (AMD EPYC, Intel Xeon).", "r²SCAN relaxation, 128 runs (160 atoms): 115 to 591 s each on 16 vCPUs (AMD EPYC, Intel Xeon).", "HSE06 single point, 4 runs (160 atoms): 429 to 851 s each on 16 vCPUs (AMD EPYC, Intel Xeon)."]}